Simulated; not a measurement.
{"formula": "Sc8Ge3Te4Se", "space_group": "R-3m", "property": "plasma frequency and Fermi velocity", "method": {"name": "r²SCAN", "program": "The DFT code and BoltzTraP2 26.3.1", "known_error": "In our tests on 28 metals, its plasma frequencies missed the measured ones by 13% in the median and were mostly too high, most of all in the magnets Fe and FeSn, at 1.7 and 2.6 times the measured."}, "notes": ["BoltzTraP2 interpolated the bands from 417 irreducible k-points. The sums over the Fermi surface are at 300 K, without spin–orbit coupling. The plasma frequency is Drude's, unscreened. All electrons are taken to have one mean free path λ, which isn't calculated. Correlations that make electrons heavier are left out."], "structure": {"cell": {"a": 8.017, "c": 20.031}, "sites": [["Sc", "6c", 0, 0, 0.2393], ["Sc", "18h", 0.1622, 0.8378, 0.0943], ["Ge", "9d", 0.5, 0, 0.5], ["Te", "3a", 0, 0, 0], ["Te", "9e", 0.5, 0, 0], ["Se", "3b", 0, 0, 0.5]], "relaxed_in": "r²SCAN", "starting_structure": "a calculated one from the Alexandria database"}, "values": {"plasma_frequency_eV": 3.09, "rms_fermi_velocity_1e5_m_per_s": 5.12, "resistivity_times_mean_free_path_1e-16_ohm_m2": 27.1, "lowest_plasma_frequency_eV": 2.7, "highest_plasma_frequency_eV": 3.26, "resistivity_times_mean_free_path_along_best_axis_1e-16_ohm_m2": 25.0, "resistivity_times_mean_free_path_along_worst_axis_1e-16_ohm_m2": 32.7}, "ground_state": {"method": "r²SCAN", "program": "dft", "energy_above_hull_meV_per_atom": 0, "magnetic_order": "none"}, "notes_on_the_results": {"notes": ["The plasma frequency is 3.26 eV in the ab plane and 2.70 along c, with a root mean square of 3.09. On their own k-mesh, these sums have 0.32 states per eV and atom at the Fermi level.", "The resistivity times λ is 25.0 × 10⁻¹⁶ Ω m² in the ab plane and 32.7 along c, with a harmonic mean of 27.1."]}, "run_times": {"this_property": ["r²SCAN single point with band energies, 7 runs (16 atoms, 5×5×5 k-mesh): from 11 s (bands at 32 k-points) to 41 s (bands at 320 k-points) on 16 vCPUs (AMD EPYC), summing to 3.0 min.", "BoltzTraP2, band interpolation and Boltzmann transport, 4 runs (16 atoms, 5 bands): from 2 s (32 irreducible k-points) to 3 s (417 irreducible k-points) on 4 vCPUs (Intel Xeon), summing to 10 s.", "Together these used 49 vCPU-minutes."]}}